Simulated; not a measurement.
{"formula": "CaAu10Ga2", "space_group": "Fmmm", "property": "electric field gradients and quadrupole couplings", "method": {"name": "r²SCAN", "program": "dft", "known_error": "These runs use's own PAW data, which differ from the ground state's."}, "notes": ["The gradients are for atoms at rest. Vzz is the tensor's principal value of largest size. A coupling is the size of eQVzz/h, for the isotope's tabulated quadrupole moment Q (Stone, IAEA, INDC(NDS)-0833, 2021). A site's number counts its element's sites in the structure's order.", "Spin–orbit coupling is left out, which can move the gradients at and beside Au. In our tests it moved some heavy elements' by next to nothing, and Bi's in Bi₂Se₃ by over half."], "caution": "Some of these results are doubtful; see the notes after them.", "values": {"sites": {"Ca": {"Vzz_1e21_V_per_m2": 2.24, "asymmetry": 0.19, "isotope": "43Ca", "quadrupole_coupling_size_MHz": 2.21, "highest_NQR_line_MHz": 0.471}, "Au1": {"Vzz_1e21_V_per_m2": 18.1, "asymmetry": 0.64, "Vzz_axis": "at 68° to its shortest bond (to Au)", "isotope": "197Au", "quadrupole_coupling_size_MHz": 239, "highest_NQR_line_MHz": 127}, "Au2": {"Vzz_1e21_V_per_m2": 13.2, "asymmetry": 0.99, "isotope": "197Au", "quadrupole_coupling_size_MHz": 174, "highest_NQR_line_MHz": 100}, "Au3": {"Vzz_1e21_V_per_m2": 18.1, "asymmetry": 0.32, "Vzz_axis": "at 81° to its shortest bond (to Ga)", "isotope": "197Au", "quadrupole_coupling_size_MHz": 239, "highest_NQR_line_MHz": 122}, "Ga": {"Vzz_1e21_V_per_m2": 2.83, "asymmetry": 0.29, "isotope": "69Ga", "quadrupole_coupling_size_MHz": 11.7, "highest_NQR_line_MHz": 5.94}}}, "structure": {"cell": {"a": 5.589, "b": 12.38, "c": 14.193}, "sites": [["Ca", "4a", 0, 0, 0], ["Au", "8e", 0.25, 0.25, 0], ["Au", "16m", 0, 0.1137, 0.3771], ["Au", "16m", 0, 0.1572, 0.1645], ["Ga", "8d", 0.25, 0, 0.25]], "relaxed_in": "r²SCAN", "starting_structure": "a calculated one from the Alexandria database"}, "ground_state": {"method": "r²SCAN", "program": "dft", "energy_above_hull_meV_per_atom": 42, "magnetic_order": "none"}, "notes_on_the_results": {"notes": ["By Löwdin's projections in the DFT code, Au1's d orbitals hold 9.74 electrons, and dxy + dx²−y² − (dxz + dyz)/2 − dz² is −0.02, with z along the axis of Vzz; Au2's d orbitals hold 9.72 electrons, and dxy + dx²−y² − (dxz + dyz)/2 − dz² is −0.06, with z along the axis of Vzz; Au3's d orbitals hold 9.73 electrons, and dxy + dx²−y² − (dxz + dyz)/2 − dz² is −0.04, with z along the axis of Vzz. These counts move charge from anions to cations, so they compare only between sites with like neighbours, and to about 0.03 electron. A positive imbalance makes Vzz more positive, but uneven p orbitals, which aren't counted, often outweigh it.", "The gradient at Au1, Au2 and Au3 is less sure than the known error says. Those of linear gold(I) were 11 to 38% too small, and those of square-planar gold(III) up to 1.9 mm/s off, most of all where the measured one is near zero.", "At Ca and Ga, a coarser mesh of k-points may change the gradient by up to a quarter, or by 0.04 × 10²¹ V/m² where it is small.", "Where the asymmetry is near 1, Vzz's sign and axis say little."]}, "run_times": {"this_property": ["r²SCAN single point with electric field gradients (13 atoms, 864 k-points): 79 s on 4 vCPUs (Intel Xeon).", "r²SCAN single point with electric field gradients on a coarser k-mesh as a check (13 atoms, 384 k-points): 46 s on 4 vCPUs (Intel Xeon).", "r²SCAN single point (13 atoms, 384 k-points): 28 s on 16 vCPUs (Intel Xeon).", "Together these used 16 vCPU-minutes."]}}